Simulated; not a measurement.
{"formula": "MgCdS2", "space_group": "Pmn2_1", "property": "band gap under pressure", "method": {"name": "r²SCAN, from cells of slightly less and more volume with the shape and atoms relaxed, at 0 K", "program": "dft", "known_error": "In our tests of r²SCAN on nine mostly stiff crystals without moments, the gap's dE/d ln V was on average 1.0 eV from the measured one and its dE/dP 7 meV per GPa, though a soft crystal's error per GPa can be many times that."}, "notes": ["The remaining notes are on the crystal's structure and ground state.", "The gap in r²SCAN is typically 20 to 30% too narrow, by our tests."], "caution": "The crystal's structure or ground state is in some doubt; see the notes after the results.", "structure": {"cell": {"a": 3.721, "b": 7.253, "c": 6.53}, "sites": [["Mg", "2a", 0, 0.154, 0], ["Cd", "2a", 0, 0.618, 0.0509], ["S", "2a", 0, 0.6169, 0.6643], ["S", "2a", 0, 0.9059, 0.253]], "relaxed_in": "r²SCAN", "starting_structure": "a calculated one from the Alexandria database"}, "values": {"gap_slope_with_pressure_meV_per_GPa": 30.0, "gap_slope_with_log_volume_eV": -1.59, "least_direct_gap_slope_with_log_volume_eV": -1.25, "hydrostatic_bulk_modulus_GPa": 53.0}, "ground_state": {"method": "r²SCAN", "program": "dft", "energy_above_hull_meV_per_atom": 89, "band_gap_eV": 2.27, "magnetic_order": "none"}, "notes_on_the_results": {"notes": ["With 2% less and more volume (steps of 0.02 in ln V), and the shape and atoms relaxed, the pressure changes by +1.08 and −1.04 GPa, which is a bulk modulus of 53.0 GPa. Each 1% of volume changes a by 0.33%, b by 0.46% and c by 0.21%.", "The r²SCAN gap changes by +30 meV when squeezed and by −34 meV when stretched, so dE/d ln V is −1.59 eV and dE/dP is 30.0 meV per GPa.", "The least direct gap changes by +23 meV when squeezed and by −28 meV when stretched, so its dE/d ln V is −1.25 eV and its dE/dP is 23.7 meV per GPa.", "The remaining notes are on the crystal's structure and ground state.", "Another structure of this formula, one built by analogy in space group P-4m2, lies 71 meV per atom below the crystal."]}, "run_times": {"this_property": ["r²SCAN relaxation in a fixed cell, 8 runs (8 atoms, 224 k-points): from 11 s (2 steps) to 36 s (5 steps) on 16 vCPUs (Intel Xeon), summing to 2.7 min.", "r²SCAN single point with band energies, 3 runs (8 atoms, 54 k-points, bands at 58 k-points): 16 to 17 s each on 4 vCPUs (Intel Xeon), summing to 50 s.", "Together these used 47 vCPU-minutes."]}}